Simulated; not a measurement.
{"subject": "Segregation of W to the coincidence interface of Cu(111) with Ru(0001)", "series": ["Guests at the coincidence interface of Cu(111) with Ru(0001), in which the guest changes", "W at the interfaces of Cu (fcc), in which the other material or the faces that meet changes"], "method": "Plane-wave PAW r²SCAN, at a cutoff of 450 eV, with no spin–orbit coupling, zero-point energy or entropy. The periodic cell has 139 sites and one guest for every 0.72 nm² of the interface, 9.1 Å from its images. Its size is fixed, and its second interface, whose atoms are held, is 14.7 Å away across the Cu. The learned potential PET-MAD proposed forms at the interface from 25 starts. r²SCAN relaxed 7 of those forms, mostly the likeliest to be lowest. The perfect crystal, in a cell of 108 sites, was searched likewise. The starts had the guest both on sites and in holes, and an atom that it replaces goes to the perfect crystal. A guest beside a vacancy wasn't tried, and a large one may lie lower there. Nor was it tried on the sites of the Ru or inside that, where it may lie lower. Relaxations ran to 0.015 eV/Å, looser than the program's default, on 6 k-points with a Gaussian smearing of 0.25 eV. Each energy is a single point on 35 k-points, at a smearing of 0.15 eV, with a search for lower electronic states, extrapolated to no smearing. In those the program solves a few k-points and interpolates to the rest, which isn't its default, and the search's trials take a coarser mesh. The other cells' meshes are about as dense. The other methods are such single points on r²SCAN's lowest structures, scaled to their own volume of Cu: PBEsol (360 eV, lengths × 0.9964) and RPBE (360 eV, lengths × 1.0269). Neighbours are an element's atoms up to 1.25 times as far as its nearest. A segregation energy is a form's energy less that of the guest's lowest form in the perfect crystal, so a negative one means that the interface binds it. Whether the guest would dissolve or precipitate isn't tested.", "known_errors": "In our tests on 6 cases at interfaces, twice the area moved the lowest segregation energy by 0.04 eV on average (8% of the mean size, and at most 0.11 eV), and the change in the work of separation by 0.07 eV on average (8% of the mean size, and at most 0.18 eV). Harder searches on other potentials found a form over 0.05 eV lower, in the bulk or at the interface, in none of 20 random cases, and on the faces in 4 of 20. None of those tests had a compound wire or SiO2. ", "lab_check": "Too few measurements could be compared to pass or fail our segregation energies at interfaces. Against the only one, a loosely measured enthalpy at Al's interface with Al₂O₃, r²SCAN bound the guest too weakly, by 57% of the measured size.", "clean_interface": {"method": "r²SCAN", "surface_cells_of_wire_and_partner": [13, 12], "angle_between_their_shortest_lattice_vectors_deg": 16.1, "wire_strain_percent": 0, "partner_principal_strains_percent": [-2.7, -2.7], "wire_thickness_A": 14.7, "partner_thickness_A": 8.7, "wire_atoms_in_a_full_layer": 13, "wire_atoms_added_at_the_interface": 0, "wires_outer_layers": [{"atoms": 13, "spacing_from_the_partners_first_layer_A": 2.29}], "pairs_across_the_interface": {"Cu-Ru": {"shortest_A": 2.47, "within_3.34_A": {"pairs_per_nm2": 58.4, "mean_A": 2.85}}}, "work_of_separation_J_m2": 3.27, "work_of_parting_one_layer_within_the_wire_J_m2": 3.22, "found_by": "learned potentials' searches over translations and the number of the wire's atoms, with the lowest forms relaxed in r²SCAN. The orientation and termination were chosen, and the interface was kept sharp."}, "in_the_perfect_crystal": [{"form": "in place of Cu", "r²SCAN": {"site_without_the_guest": {"neighbours": "12 Cu at a mean 2.53 Å", "Voronoi_volume_A3": 11.4}, "guest_to_neighbours_A": {"Cu": [2.57, 2.57, 2.57, 2.57, 2.57, 2.57, 2.57, 2.57, 2.57, 2.57, 2.57, 2.57]}, "guest_Voronoi_volume_A3": 12.0, "largest_move_of_the_host_A": 0.04, "guest_Bader_charge_e": 0.57, "guest_Hirshfeld_moment_muB": 0.0}, "PBEsol": {"guest_Hirshfeld_moment_muB": 0.0}, "RPBE": {"guest_Hirshfeld_moment_muB": 0.0}}], "at_the_interface": [{"form": "in place of Cu, 1.1 Å from the plane", "such_places_per_nm2": 4.17, "r²SCAN": {"site_without_the_guest": {"neighbours": "9 Cu at a mean 2.54 Å and 3 Ru at a mean 2.73 Å", "Voronoi_volume_A3": 12.2}, "guest_to_neighbours_A": {"Ru": [2.46, 2.56, 2.62], "Cu": [2.51, 2.58, 2.61, 2.62, 2.63, 2.64, 2.71, 2.75, 2.76]}, "guest_Voronoi_volume_A3": 12.6, "largest_move_of_the_host_A": 0.26, "guest_Bader_charge_e": 0.7, "guest_Hirshfeld_moment_muB": 0.0, "segregation_energy_eV": -1.41}, "PBEsol": {"guest_Hirshfeld_moment_muB": 0.0}, "RPBE": {"guest_Hirshfeld_moment_muB": 0.0}}, {"form": "in place of Cu, 1.1 Å from the plane", "such_places_per_nm2": 1.39, "r²SCAN": {"site_without_the_guest": {"neighbours": "9 Cu at a mean 2.54 Å and 3 Ru at a mean 2.68 Å", "Voronoi_volume_A3": 12.0}, "guest_to_neighbours_A": {"Ru": [2.54, 2.55, 2.55], "Cu": [2.55, 2.56, 2.56, 2.63, 2.63, 2.63, 2.68, 2.68, 2.68]}, "guest_Voronoi_volume_A3": 12.4, "largest_move_of_the_host_A": 0.1, "guest_Bader_charge_e": 0.69, "guest_Hirshfeld_moment_muB": 0.0, "segregation_energy_eV": -1.3}}, {"form": "in place of Cu, 1.1 Å from the plane", "such_places_per_nm2": 4.17, "r²SCAN": {"site_without_the_guest": {"neighbours": "9 Cu at a mean 2.54 Å and 3 Ru at a mean 2.81 Å", "Voronoi_volume_A3": 12.2}, "guest_to_neighbours_A": {"Ru": [2.42, 2.51, 2.97], "Cu": [2.51, 2.52, 2.57, 2.63, 2.66, 2.67, 2.67, 2.69, 2.73]}, "guest_Voronoi_volume_A3": 12.6, "largest_move_of_the_host_A": 0.24, "guest_Bader_charge_e": 0.7, "guest_Hirshfeld_moment_muB": 0.0, "segregation_energy_eV": -1.24}}, {"form": "in place of Cu, 1.2 Å from the plane (the roomiest site)", "such_places_per_nm2": 4.17, "r²SCAN": {"site_without_the_guest": {"neighbours": "9 Cu at a mean 2.52 Å and 1 Ru at a mean 2.47 Å", "Voronoi_volume_A3": 12.2}, "guest_to_neighbours_A": {"Ru": [2.32], "Cu": [2.55, 2.56, 2.57, 2.6, 2.61, 2.61, 2.64, 2.67, 2.67]}, "guest_Voronoi_volume_A3": 13.1, "largest_move_of_the_host_A": 0.23, "guest_Bader_charge_e": 0.73, "guest_Hirshfeld_moment_muB": 0.0, "segregation_energy_eV": -1.23}}, {"form": "in place of Cu, 1.1 Å from the plane", "such_places_per_nm2": 4.17, "r²SCAN": {"site_without_the_guest": {"neighbours": "9 Cu at a mean 2.53 Å and 3 Ru at a mean 2.80 Å", "Voronoi_volume_A3": 12.2}, "guest_to_neighbours_A": {"Ru": [2.39, 2.6], "Cu": [2.5, 2.55, 2.56, 2.62, 2.65, 2.65, 2.66, 2.66, 2.73]}, "guest_Voronoi_volume_A3": 12.6, "largest_move_of_the_host_A": 0.22, "guest_Bader_charge_e": 0.7, "guest_Hirshfeld_moment_muB": 0.0, "segregation_energy_eV": -1.17}}, {"form": "in place of Cu, 3.2 Å from the plane", "such_places_per_nm2": 4.17, "r²SCAN": {"site_without_the_guest": {"neighbours": "12 Cu at a mean 2.54 Å", "Voronoi_volume_A3": 11.5}, "guest_to_neighbours_A": {"Cu": [2.54, 2.56, 2.56, 2.56, 2.57, 2.57, 2.58, 2.58, 2.58, 2.59, 2.59, 2.59]}, "guest_Voronoi_volume_A3": 12.0, "largest_move_of_the_host_A": 0.06, "guest_Bader_charge_e": 0.59, "guest_Hirshfeld_moment_muB": 0.0, "segregation_energy_eV": -0.32}}, {"form": "in place of Cu, 3.3 Å from the plane (the tightest site)", "such_places_per_nm2": 1.39, "r²SCAN": {"site_without_the_guest": {"neighbours": "12 Cu at a mean 2.52 Å", "Voronoi_volume_A3": 11.3}, "guest_to_neighbours_A": {"Cu": [2.55, 2.55, 2.55, 2.55, 2.55, 2.56, 2.57, 2.57, 2.57, 2.58, 2.59, 2.59]}, "guest_Voronoi_volume_A3": 11.9, "largest_move_of_the_host_A": 0.09, "guest_Bader_charge_e": 0.59, "guest_Hirshfeld_moment_muB": 0.0, "segregation_energy_eV": -0.19}}], "lowest_form": {"segregation_energy_eV": {"r²SCAN": -1.41, "PBEsol": -1.33, "RPBE": -1.41}, "agreement": "The methods agree on the sign. In r²SCAN, PBEsol and RPBE the interface binds the guest. They span 0.08 eV, or 6% of the largest."}, "cohesion": {"method": "The cell is parted between its two materials by 13 Å of vacuum, with a dipole correction, and relaxed. The change in the work of separation is the guest's energy on the faces less that in its lowest form at the interface (Rice and Wang's measure), so a positive one strengthens it and a negative one embrittles it. This is ideal brittle parting, with no plasticity, and it matters only as far as the guest gathers there. r²SCAN relaxed 5 of the potential's forms on the faces. The two materials stay joined at the cell's second interface.", "lab_check": "This sort missed its lab check, of the sign of a guest's effect on adhesion. With the guest in the lowest form that counted on either face, r²SCAN (in some cases r²SCAN+rVV10) had the right sign in 12 of 13 cases where it lowers a measured adhesion, and in 6 of 11 where it raises one (3 of 11 before we found values on oxides' faces unsound, and stopped counting them). With the guest kept on the wire's face those were 9 of 13 and 9 of 11. Most of the measurements are loose, and a bare face can be far more reactive than a real one.", "doubts": ["Some of these results are doubtful; see the notes after them."], "with_the_guest_on_the_face_of_the_wire": {"form": "in place of Cu, 1.9 Å beneath the outermost plane of the face of Cu", "r²SCAN": {"site_without_the_guest": {"neighbours": "12 Cu at a mean 2.52 Å", "Voronoi_volume_A3": 11.4}, "guest_to_neighbours_A": {"Cu": [2.53, 2.53, 2.53, 2.56, 2.56, 2.56, 2.57, 2.57, 2.57, 2.62, 2.63, 2.63]}, "guest_Voronoi_volume_A3": 12.0, "largest_move_of_the_host_A": 0.14, "guest_Bader_charge_e": 0.62, "guest_Hirshfeld_moment_muB": 0.0, "change_in_work_function_eV": -0.03, "segregation_energy_eV": -0.2}, "PBEsol": {"guest_Hirshfeld_moment_muB": 0.0}, "RPBE": {"guest_Hirshfeld_moment_muB": 0.0}, "change_in_work_of_separation_eV_per_guest": {"r²SCAN": 1.21, "PBEsol": 1.14, "RPBE": 1.26}, "at_this_coverage": {"r²SCAN": {"J_m2": 0.27, "percent_of_the_clean_work": 8.2}}, "agreement": "The methods agree on the sign. In r²SCAN, PBEsol and RPBE it raises the work of this parting, which isn't the easiest. They span 0.12 eV, or 10% of the largest."}, "with_the_guest_on_the_face_of_the_other_material": {"form": "added, 1.8 Å beyond the outermost plane of the face of Ru", "r²SCAN": {"guest_to_neighbours_A": {"Ru": [2.32, 2.33, 2.33]}, "largest_move_of_the_host_A": 0.15, "guest_Bader_charge_e": 0.5, "guest_Hirshfeld_moment_muB": 0.0, "change_in_work_function_eV": -0.97, "segregation_energy_eV": -0.42}, "PBEsol": {"guest_Hirshfeld_moment_muB": 0.0}, "RPBE": {"guest_Hirshfeld_moment_muB": 0.0}, "change_in_work_of_separation_eV_per_guest": {"r²SCAN": 1.0, "PBEsol": 1.14, "RPBE": 0.94}, "at_this_coverage": {"r²SCAN": {"J_m2": 0.22, "percent_of_the_clean_work": 6.8}}, "agreement": "The methods agree on the sign. In r²SCAN, PBEsol and RPBE it raises the work of separation of the interface. They span 0.20 eV, or 18% of the largest."}, "notes_on_the_results": {"doubts": ["The clean Cu parts more easily within itself, so this isn't where the joint would break, and its own atoms may also gain by staying on the other face."]}}, "structure": {"about": "The lowest form at the interface, relaxed in r²SCAN, in Å, from the guest outwards. The interface is normal to z.", "cell": [[8.849, 2.189, 0.0], [-6.32, 6.568, 0.0], [0.0, 0.0, 23.36]], "atoms": "W 0.00 0.00 0.00; Ru -1.05 0.96 2.00; Cu 1.13 -2.23 -0.26; Ru 1.56 0.23 2.01; Cu 1.34 2.18 -0.33; Cu -2.60 0.17 -0.23; Ru -0.33 -1.66 2.00; Cu -1.39 -2.21 -0.25; Cu -1.33 2.26 -0.24; Cu 2.63 0.06 -0.26; Cu -0.08 -1.40 -2.31; Cu 1.22 0.76 -2.34; Cu -1.29 0.81 -2.30; Ru 0.88 2.79 2.04; Cu 2.46 -1.41 -2.29; Ru -2.89 -0.94 2.05; Cu -2.60 -1.35 -2.30; Cu -0.04 2.98 -2.33; Ru 2.22 -2.38 2.03; Ru 0.06 -0.18 4.17; Cu 3.72 -2.11 -0.20; Ru -1.62 3.50 2.03; Ru -3.51 1.62 2.06; Cu 1.18 -3.58 -2.38; Ru 3.42 2.00 2.05; Cu 3.75 0.80 -2.35; Cu -1.37 -3.58 -2.36; Cu -3.90 2.34 -0.30; Ru 4.04 -0.55 2.03; Cu 2.48 2.98 -2.42; Cu -3.82 0.84 -2.38; Cu -2.57 3.01 -2.32; Cu 1.18 -0.65 -4.38; Cu -1.34 -0.63 -4.38; Cu -0.06 1.55 -4.39; Ru -0.56 2.38 4.17; Ru 1.95 1.66 4.15; Ru -2.46 0.55 4.19; Ru -1.82 -1.99 4.16; Ru 2.59 -0.91 4.17; Ru 0.71 -2.72 4.16; Cu -5.02 0.14 -0.37; Cu 5.07 0.09 -0.22; Cu -0.09 -2.83 -4.41; Cu 2.46 1.54 -4.43; Cu -2.58 1.57 -4.40; Cu 4.98 -1.38 -2.28; Cu 2.46 -2.83 -4.39; Cu 3.71 -0.64 -4.38; Cu -2.62 -2.81 -4.38; Cu -3.87 -0.63 -4.40; Cu 1.19 3.75 -4.42; Ru -3.08 3.11 4.16; Ru 1.34 4.22 4.13; Ru 4.49 0.92 4.15; Cu -0.09 0.12 -6.44; Ru -0.97 0.92 6.33; Ru 1.55 0.19 6.32; Ru -0.35 -1.64 6.33; Ru -4.98 1.28 4.14; Cu 6.22 -2.24 -0.24; Ru -6.01 2.39 2.05; Ru 5.13 -1.63 4.16; Cu -6.47 2.19 -0.38; Cu 1.18 -2.08 -6.46; Cu 2.43 0.10 -6.46; Cu -1.36 -2.07 -6.44; Ru 0.92 2.75 6.30; Cu -5.12 1.56 -4.44; Cu -2.62 0.12 -6.44; Cu 1.17 2.31 -6.47; Cu -1.34 2.32 -6.45; Ru -2.88 -0.90 6.34; Ru 6.61 -1.24 2.04; Ru 2.18 -2.37 6.33; Cu 4.99 -2.81 -4.38; Ru -1.61 3.48 6.32; Ru -3.51 1.65 6.31; Ru 3.44 2.02 6.29; Ru 4.07 -0.53 6.31; Cu 3.71 -2.07 -6.46; Cu -3.87 2.31 -6.47; Cu 4.95 0.12 -6.45; Cu -5.15 0.12 -6.48; Ru 0.10 -0.22 8.41; Cu -0.10 -1.32 -8.50; Cu 1.15 0.88 -8.51; Cu -1.37 0.88 -8.49; Ru -0.52 2.37 8.42; Ru -2.43 0.59 8.41; Ru 1.99 1.63 8.42; Ru -1.87 -2.00 8.41; Ru 2.60 -0.93 8.44; Ru 0.68 -2.76 8.42; Cu 2.42 -1.33 -8.53; Cu -2.65 -1.32 -8.49; Ru -6.04 2.37 6.29; Cu -0.10 3.09 -8.52; Cu 6.23 -2.05 -6.46; Ru 6.60 -1.27 6.31; Cu 1.17 -3.52 -8.53; Cu -1.36 -3.50 -8.52; Cu 3.66 0.86 -8.52; Cu 2.42 3.06 -8.53; Cu -6.41 2.31 -6.48; Cu -3.90 0.86 -8.52; Cu -2.62 3.06 -8.53; Ru 1.31 4.19 8.42; Ru -3.07 3.12 8.44; Ru 4.49 0.95 8.42; Ru -4.98 1.31 8.42; Cu 4.94 -1.31 -8.53; Ru 5.10 -1.62 8.44; Cu -1.39 -0.57 -10.51; Cu 1.13 -0.55 -10.57; Cu -0.14 1.67 -10.55; Cu -0.22 0.30 10.81; Cu -0.07 -2.76 -10.56; Cu 1.19 -1.88 10.72; Cu 2.37 0.25 10.69; Cu 2.38 1.63 -10.60; Cu 1.07 2.43 10.67; Cu -2.66 1.61 -10.57; Cu -1.27 -1.99 10.81; Cu -1.54 2.37 10.72; Cu -2.72 0.06 10.81; Cu 2.42 -2.77 -10.61; Cu -2.63 -2.76 -10.57; Cu 3.65 -0.57 -10.61; Cu -3.95 -0.61 -10.55; Cu 1.16 3.83 -10.60; Cu 3.65 -2.00 10.66; Cu -3.98 2.33 10.69; Cu 4.99 0.07 10.72; Cu -5.21 0.11 10.67; Cu -5.17 1.60 -10.60; Cu 4.94 -2.73 -10.61; Cu 6.25 -2.02 10.69; Cu -6.39 2.40 10.67"}, "run_times": ["relaxations with the learned potential PET-MAD, which propose the guest's sites, 3 runs (108 to 139 atoms): 102 to 293 s each on 16 vCPUs (AMD EPYC, Intel Xeon).", "r²SCAN relaxation, 7 runs (108 to 139 atoms): 95 to 458 s each on 8 vCPUs (AMD EPYC, Intel Xeon).", "r²SCAN single point, with a search for lower electronic states, in the DFT code, 2 runs (108 to 139 atoms): 354 to 867 s each on 16 vCPUs (AMD EPYC).", "r²SCAN single point, with a search for lower electronic states, in the DFT code (108 atoms): 29 s on one H200.", "PBEsol stresses of the perfect crystal, for its lattice, in the DFT code (1 atoms): 4 s on 16 vCPUs (AMD EPYC).", "PBEsol single point, with a search for lower electronic states, in the DFT code, 2 runs (108 atoms): 319 to 546 s each on 8 vCPUs (AMD EPYC, Intel Xeon).", "RPBE stresses of the perfect crystal, for its lattice, in the DFT code (1 atoms): 5 s on 16 vCPUs (AMD EPYC).", "RPBE single point, with a search for lower electronic states, in the DFT code, 2 runs (108 atoms): 466 to 915 s each on 8 vCPUs (AMD EPYC).", "r²SCAN relaxation, 13 runs (139 to 140 atoms): 278 to 1,642 s each on 16 vCPUs (AMD EPYC, AMD EPYC 9755, Intel Xeon).", "r²SCAN single point, with a search for lower electronic states, in the DFT code, 7 runs (139 atoms): 388 to 725 s each on 32 vCPUs (AMD EPYC, Intel Xeon).", "PBEsol single point, with a search for lower electronic states, in the DFT code (139 atoms): 1,655 s on 16 vCPUs (Intel Xeon).", "PBEsol single point, with a search for lower electronic states, in the DFT code, 4 runs (139 to 140 atoms): 26 to 36 s each on one H100.", "RPBE single point, with a search for lower electronic states, in the DFT code (139 atoms): 671 s on 16 vCPUs (Intel Xeon).", "RPBE single point, with a search for lower electronic states, in the DFT code, 2 runs (139 atoms): 28 to 43 s each on one H200.", "r²SCAN single point, with a search for lower electronic states, in the DFT code, 4 runs (139 to 140 atoms): 53 to 81 s each on one H100.", "PBEsol single point, with a search for lower electronic states, in the DFT code (139 atoms): 40 s on one H200.", "RPBE single point, with a search for lower electronic states, in the DFT code, 3 runs (139 to 140 atoms): 35 to 48 s each on one H100."]}